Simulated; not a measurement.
{"formula": "K3VO2S2", "space_group": "P2_1/c", "property": "electric field gradients and quadrupole couplings", "method": {"name": "r²SCAN", "program": "dft", "known_error": "In our tests on 74 crystals, 83 quadrupole couplings of various elements lay typically 10% from the measured ones, and within 25% four times in five, though small ones can be far off."}, "notes": ["The gradients are for atoms at rest. Vzz is the tensor's principal value of largest size. A coupling is the size of eQVzz/h, for the isotope's tabulated quadrupole moment Q (Stone, IAEA, INDC(NDS)-0833, 2021). A site's number counts its element's sites in the structure's order.", "The remaining notes are on the crystal's structure and ground state.", "In a chromate or an alkali metal's vanadate, the gap in r²SCAN can be too wide, as four were by 15 to 23% in our tests."], "caution": "Some of these results are doubtful; see the notes after them.", "structure": {"cell": {"a": 10.552, "b": 7.33, "c": 11.571, "beta": 121.72}, "sites": [["K", "4e", 0.017, 0.1358, 0.3429], ["K", "4e", 0.2698, 0.2188, 0.2105], ["K", "4e", 0.4381, 0.7392, 0.3814], ["V", "4e", 0.1917, 0.7014, 0.5267], ["O", "4e", 0.0237, 0.7167, 0.9137], ["O", "4e", 0.1941, 0.6338, 0.6647], ["S", "4e", 0.2496, 0.0329, 0.9419], ["S", "4e", 0.3575, 0.5757, 0.0877]], "relaxed_in": "r²SCAN", "starting_structure": "a calculated one from the Materials Project"}, "values": {"sites": {"K1": {"Vzz_1e21_V_per_m2": -1.73, "asymmetry": 0.86, "isotope": "39K", "quadrupole_coupling_size_MHz": 2.52, "highest_NQR_line_MHz": 1.41}, "K2": {"Vzz_1e21_V_per_m2": 1.65, "asymmetry": 0.58, "isotope": "39K", "quadrupole_coupling_size_MHz": 2.41, "highest_NQR_line_MHz": 1.27}, "K3": {"Vzz_1e21_V_per_m2": -1.0, "asymmetry": 0.52, "isotope": "39K", "quadrupole_coupling_size_MHz": 1.45, "highest_NQR_line_MHz": 0.759}, "V": {"Vzz_1e21_V_per_m2": -3.98, "asymmetry": 0.85, "Vzz_axis": "at 38° to its shortest bond (to O)", "isotope": "51V", "quadrupole_coupling_size_MHz": 5.0, "highest_NQR_line_MHz": 0.989}, "O1": {"Vzz_1e21_V_per_m2": -2.13, "asymmetry": 0.65, "isotope": "17O", "quadrupole_coupling_size_MHz": 1.32, "highest_NQR_line_MHz": 0.37}, "O2": {"Vzz_1e21_V_per_m2": -2.34, "asymmetry": 0.59, "isotope": "17O", "quadrupole_coupling_size_MHz": 1.45, "highest_NQR_line_MHz": 0.41}, "S1": {"Vzz_1e21_V_per_m2": 4.16, "asymmetry": 0.69, "isotope": "33S", "quadrupole_coupling_size_MHz": 6.98, "highest_NQR_line_MHz": 3.76}, "S2": {"Vzz_1e21_V_per_m2": 3.73, "asymmetry": 0.86, "isotope": "33S", "quadrupole_coupling_size_MHz": 6.26, "highest_NQR_line_MHz": 3.5}}}, "ground_state": {"method": "r²SCAN", "program": "dft", "energy_above_hull_meV_per_atom": 0, "magnetic_order": "none"}, "notes_on_the_results": {"notes": ["By Löwdin's projections, V's d orbitals hold 3.47 electrons, and dxy + dx²−y² − (dxz + dyz)/2 − dz² is +0.01, with z along the axis of Vzz. These counts move charge from anions to cations, so they compare only between sites with like neighbours, and to about 0.03 electron. A positive imbalance makes Vzz more positive, but uneven p orbitals, which aren't counted, often outweigh it.", "Where the asymmetry is near 1, Vzz's sign and axis say little."]}, "run_times": {"this_property": ["r²SCAN single point with electric field gradients (32 atoms, 60 k-points): 19 s on 16 vCPUs (AMD EPYC).", "r²SCAN single point (32 atoms, 60 k-points): 29 s on 16 vCPUs (AMD EPYC).", "Together these used 13 vCPU-minutes."]}}